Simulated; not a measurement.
{"formula": "ZnS", "space_group": "P3m1", "property": "dielectric response", "method": {"name": "r²SCAN perturbation theory, at 0 K", "program": "dft", "known_error": "In our tests against measurements, in r²SCAN, electronic permittivities of main-group and closed-shell compounds were typically 4% too high (65 crystals), and static ones under 20 were 4% off (85, mostly measured at room temperature)."}, "notes": ["The indices and the reflectance, at normal incidence, hold well below the gap and above the vibrations, and the polarisability is by Clausius and Mossotti's relation. A single permittivity is a mean over directions, and the single index and the reflectance follow from the mean electronic permittivity. The principal indices are listed lowest first, and the birefringence is their spread.", "Tensors have x along a and y in the plane of a and b, and a Born tensor is that of the atom at its site's listed position, with a row for each direction of the field. An element's sites are numbered in the structure's order.", "The listed frequencies are harmonic, at Γ and transverse, with each degenerate set given once. Stability away from Γ wasn't calculated.", "The static permittivity is for a cell that keeps its shape, so it leaves out any part from a piezoelectric strain.", "The remaining notes are on the crystal's structure and ground state.", "The gap in r²SCAN is typically 20 to 30% too narrow, by our tests."], "caution": "Some of these results are doubtful; see the notes after them.", "structure": {"cell": {"a": 3.81, "c": 24.91}, "sites": [["Zn", "1a", 0, 0, 0], ["Zn", "1a", 0, 0, 0.2504], ["Zn", "1a", 0, 0, 0.6253], ["Zn", "1b", "1/3", "2/3", 0.1251], ["Zn", "1b", "1/3", "2/3", 0.3755], ["Zn", "1b", "1/3", "2/3", 0.7502], ["Zn", "1c", "2/3", "1/3", 0.5004], ["Zn", "1c", "2/3", "1/3", 0.8751], ["S", "1a", 0, 0, 0.0937], ["S", "1a", 0, 0, 0.3442], ["S", "1a", 0, 0, 0.719], ["S", "1b", "1/3", "2/3", 0.2189], ["S", "1b", "1/3", "2/3", 0.4691], ["S", "1b", "1/3", "2/3", 0.8439], ["S", "1c", "2/3", "1/3", 0.594], ["S", "1c", "2/3", "1/3", 0.9688]], "relaxed_in": "r²SCAN", "starting_structure": "a calculated one from the Materials Project"}, "values": {"static_permittivity": 8.5, "electronic_permittivity": 5.42, "ionic_permittivity": 3.08, "refractive_index": 2.33, "principal_refractive_indices": [2.327, 2.327, 2.332], "birefringence": 0.005, "reflectance_below_the_gap": 0.159, "electronic_polarisability_Å3_per_formula_unit": 5.57, "static_permittivity_tensor": [[8.46, 0, 0], [0, 8.46, 0], [0, 0, 8.58]], "electronic_permittivity_tensor": [[5.41, 0, 0], [0, 5.41, 0], [0, 0, 5.44]], "born_charges_e": [{"site": "Zn1", "mean": 1.99}, {"site": "Zn2", "mean": 1.97, "tensor": [[1.94, 0, 0], [0, 1.94, 0], [0, 0, 2.02]]}, {"site": "Zn3", "mean": 1.99}, {"site": "Zn4", "mean": 1.98, "tensor": [[1.97, 0, 0], [0, 1.97, 0], [0, 0, 2.0]]}, {"site": "Zn5", "mean": 1.98, "tensor": [[1.95, 0, 0], [0, 1.95, 0], [0, 0, 2.02]]}, {"site": "Zn6", "mean": 1.99}, {"site": "Zn7", "mean": 1.99}, {"site": "Zn8", "mean": 1.99}, {"site": "S1", "mean": -1.98, "tensor": [[-1.97, 0, 0], [0, -1.97, 0], [0, 0, -2.01]]}, {"site": "S2", "mean": -1.98, "tensor": [[-1.96, 0, 0], [0, -1.96, 0], [0, 0, -2.01]]}, {"site": "S3", "mean": -1.99}, {"site": "S4", "mean": -1.98, "tensor": [[-1.95, 0, 0], [0, -1.95, 0], [0, 0, -2.03]]}, {"site": "S5", "mean": -1.98}, {"site": "S6", "mean": -1.99}, {"site": "S7", "mean": -1.99}, {"site": "S8", "mean": -1.99}], "infrared_active_frequencies_cm-1": [34, 34, 58, 58, 69, 69, 72, 77, 78, 142, 142, 183, 183, 196, 273, 274, 275, 276, 279, 280, 284, 286, 288, 338, 338, 340, 340, 342, 342], "permittivity_that_each_adds": [0.0, 0.0, 0.0, 0.0, 0.0, 0.0, 0.0, 0.0, 0.0, 0.0, 0.0, 0.0, 0.0, 0.0, 1.05, 1.98, 0.03, 0.02, 0.0, 0.0, 0.0, 0.0, 0.0, 0.0, 0.0, 0.0, 0.0, 0.0, 0.0], "other_optical_frequencies_cm-1": [339], "highest_polar_longitudinal_frequency_cm-1": 343}, "measured": ["Measured on ZnS (phase not stated): electronic permittivity 5.1.", "Measured on ZnS (phase not stated): electronic permittivity 5.1 (from n squared).", "Measured on ZnS (phase not stated): electronic permittivity 5.2.", "Measured on ZnS (F-43m): highest zone-centre phonon 276.9 cm⁻¹ (inelastic neutron scattering at room temperature).", "Measured on ZnS (F-43m): highest zone-centre phonon 278 cm⁻¹ (at 16 K, by Raman scattering).", "Measured on ZnS (phase not stated): refractive index 2.37 (bulk value).", "Measured on ZnS (cubic, F-43m): refractive index 2.36 (polycrystal, at 600 nm, CVD, hot isostatically pressed, multispectral grade).", "Measured on ZnS (cubic): refractive index 2.368 (wavelength not clearly stated).", "Measured on ZnS (wurtzite, P63mc): size of the birefringence 0.004 (single crystal, at 1400 nm).", "Measured on ZnS (wurtzite, P63mc): size of the birefringence 0.02.", "Measured on ZnS (F-43m): static permittivity 8.9 (300 K, oscillator fit to infrared reflectivity).", "Measured on ZnS (phase not stated): static permittivity 8.32 (298 K, eps11, clamped, at 10 kHz).", "Measured on ZnS (phase not stated): static permittivity 8.3 (300 K).", "Measured on ZnS (phase not stated): zone-centre LO phonon 349 cm⁻¹ (298 K, Raman scattering).", "Measured on ZnS (zincblende, F-43m): zone-centre LO phonon 350 cm⁻¹ (298 K, Raman scattering).", "Measured on ZnS (zincblende, F-43m): zone-centre LO phonon 351 cm⁻¹ (Raman)."], "ground_state": {"method": "r²SCAN", "program": "dft", "energy_above_hull_meV_per_atom": 0, "magnetic_order": "none"}, "notes_on_the_results": {"notes": ["The k-mesh may be coarse for the vibrations. It wasn't refined further, since a small error in their forces would change the static permittivity by under 4%.", "Of the 3.08 that the ions add to the mean permittivity, 1.98 comes from the vibration at 274 cm⁻¹ (kinetic energy 67% S and 33% Zn) and 1.05 from that at 273 cm⁻¹ (67% S and 33% Zn). The polar vibrations' mean frequency, weighted by what each adds and taken over inverse squares, is 273 cm⁻¹.", "The lowest optical vibration's kinetic energy is 69% Zn and 31% S, and the highest one's 71% S and 29% Zn."]}, "run_times": {"this_property": ["r²SCAN DFPT Γ-point phonons, permittivity and Born charges with their ground state (16 atoms, 98 k-points, further k-points of its own for the field's response): 89 s on 16 vCPUs (AMD EPYC)."]}}